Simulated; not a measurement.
{"formula": "(N2H6)(BF4)2", "space_group": "P-1", "property": "spin–orbit splittings at the band edges", "method": {"name": "r²SCAN with spin–orbit coupling", "program": "dft", "known_error": "In our tests on 11 semiconductors with no atom heavier than tellurium, r²SCAN's split-off energies were typically 5% under the measured ones (in Carrier and Wei, arXiv:cond-mat/0403409), while its gaps are usually too narrow, and its spin splittings have had only one test against measurement (Sakano et al., arXiv:1205.3005)."}, "notes": ["The bands, and so the gap, were made self-consistent with spin–orbit coupling, with no atom moved.", "The crystal has an inversion, which with time reversal keeps every level twofold, so no band's spins are split.", "Coordinates of k are in the reciprocal axes of the conventional cell.", "The remaining notes are on the crystal's structure and ground state.", "In a crystal of molecules, the gap in r²SCAN+rVV10 was typically 35 to 45% narrower than by G₀W₀ in our tests."], "structure": {"cell": {"a": 5.198, "b": 5.115, "c": 6.394, "alpha": 106.16, "beta": 108.02, "gamma": 96.37}, "sites": [["B", "2i", 0.1426, 0.2445, 0.3196], ["N", "2i", 0.4661, 0.6346, 0.0213], ["H", "2i", 0.3317, 0.6422, 0.1119], ["H", "2i", 0.3557, 0.2116, 0.8789], ["H", "2i", 0.3717, 0.6612, 0.8634], ["F", "2i", 0.1275, 0.8991, 0.7234], ["F", "2i", 0.1125, 0.451, 0.2112], ["F", "2i", 0.2808, 0.3672, 0.5578], ["F", "2i", 0.2859, 0.0617, 0.2218]], "relaxed_in": "r²SCAN+rVV10", "starting_structure": "a calculated one from the Materials Project"}, "values": {"r²SCAN_gap_without_the_coupling_eV": 8.87, "r²SCAN_gap_with_the_coupling_eV": 8.87, "valence_top_at": "zone-boundary point k = (0.5, 0.5, −0.5)", "conduction_bottom_at": "near k = (0.04, −0.46, 0.12)", "valence_spin_splitting_meV": 0, "valence_spin_splitting_coefficient_α_eV_Å": 0, "conduction_spin_splitting_meV": 0, "conduction_spin_splitting_coefficient_α_eV_Å": 0}, "ground_state": {"method": "r²SCAN+rVV10", "program": "dft", "energy_above_hull_meV_per_atom": 51, "magnetic_order": "none"}, "notes_on_the_results": {"notes": ["Without the coupling, neither edge is a threefold level that lies clear of the other bands, so no split-off energy is given."]}, "run_times": {"this_property": ["r²SCAN single point (18 atoms, 80 k-points): 5 s on 4 vCPUs (AMD EPYC).", "r²SCAN single point (18 atoms, 300 k-points): 11 s on 16 vCPUs (Intel Xeon).", "r²SCAN single point with band energies, 2 runs (18 atoms, 80 k-points): 7 s (bands at 37 k-points) and 12 s (bands at 197 k-points) on 16 vCPUs (Intel Xeon).", "r²SCAN single point with band energies (18 atoms, 80 k-points, bands at 15 k-points): 5 s on 4 vCPUs (AMD EPYC).", "r²SCAN+SOC single point with band energies (18 atoms, 80 k-points, with a search for the band edges over many further k-points): 12 s on 16 vCPUs (AMD EPYC).", "Together these used 12 vCPU-minutes."]}}